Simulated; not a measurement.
{"formula": "Li3Cu3Ta2S8", "space_group": "I222", "property": "electric field gradients and quadrupole couplings", "method": {"name": "r²SCAN", "program": "dft", "known_error": "In our tests on 74 crystals, 83 quadrupole couplings of various elements lay typically 10% from the measured ones, and within 25% four times in five, though small ones can be far off."}, "notes": ["The gradients are for atoms at rest. Vzz is the tensor's principal value of largest size. A coupling is the size of eQVzz/h, for the isotope's tabulated quadrupole moment Q (Stone, IAEA, INDC(NDS)-0833, 2021). A site's number counts its element's sites in the structure's order.", "Spin–orbit coupling is left out, which can move the gradients at and beside Ta. In our tests it moved some heavy elements' by next to nothing, and Bi's in Bi₂Se₃ by over half.", "The remaining notes are on the crystal's structure and ground state.", "r²SCAN puts Cu's and Ag's filled d levels too high, so such a compound's gap is typically 0.6 to 1.1 eV too narrow, and can close."], "caution": "Some of these results are doubtful; see the notes after them.", "structure": {"cell": {"a": 5.611, "b": 5.789, "c": 21.663}, "sites": [["Li", "2a", 0, 0, 0], ["Li", "4i", 0, 0, 0.2411], ["Cu", "2d", 0, 0.5, 0], ["Cu", "4i", 0, 0, 0.3796], ["Ta", "4j", 0, 0.5, 0.1278], ["S", "8k", 0.2349, 0.2751, 0.935], ["S", "8k", 0.2438, 0.2238, 0.6843]], "relaxed_in": "r²SCAN", "starting_structure": "a calculated one from the Open Quantum Materials Database"}, "values": {"sites": {"Li1": {"Vzz_1e21_V_per_m2": 0.033, "asymmetry": 0.07, "isotope": "7Li", "quadrupole_coupling_size_MHz": 0.032, "highest_NQR_line_MHz": 0.016}, "Li2": {"Vzz_1e21_V_per_m2": -0.012, "asymmetry": 0.64, "isotope": "7Li", "quadrupole_coupling_size_MHz": 0.012, "highest_NQR_line_MHz": 0.006}, "Cu1": {"Vzz_1e21_V_per_m2": 2.24, "asymmetry": 0.43, "Vzz_axis": "along b", "isotope": "63Cu", "quadrupole_coupling_size_MHz": 11.9, "highest_NQR_line_MHz": 6.14}, "Cu2": {"Vzz_1e21_V_per_m2": -0.81, "asymmetry": 0.3, "Vzz_axis": "at 63° to its shortest bond (to S)", "isotope": "63Cu", "quadrupole_coupling_size_MHz": 4.3, "highest_NQR_line_MHz": 2.18}, "Ta": {"Vzz_1e21_V_per_m2": 10.2, "asymmetry": 0.84, "isotope": "181Ta", "quadrupole_coupling_size_MHz": 782, "highest_NQR_line_MHz": 155}, "S1": {"Vzz_1e21_V_per_m2": 4.59, "asymmetry": 0.45, "isotope": "33S", "quadrupole_coupling_size_MHz": 7.71, "highest_NQR_line_MHz": 3.98}, "S2": {"Vzz_1e21_V_per_m2": 4.61, "asymmetry": 0.49, "isotope": "33S", "quadrupole_coupling_size_MHz": 7.74, "highest_NQR_line_MHz": 4.03}}}, "ground_state": {"method": "r²SCAN", "program": "dft", "energy_above_hull_meV_per_atom": 35, "magnetic_order": "none"}, "notes_on_the_results": {"notes": ["By Löwdin's projections, Cu1's d orbitals hold 9.73 electrons, and dxy + dx²−y² − (dxz + dyz)/2 − dz² is −0.01, with z along the axis of Vzz; Cu2's d orbitals hold 9.74 electrons, and dxy + dx²−y² − (dxz + dyz)/2 − dz² is +0.02, with z along the axis of Vzz. These counts move charge from anions to cations, so they compare only between sites with like neighbours, and to about 0.03 electron. A positive imbalance makes Vzz more positive, but uneven p orbitals, which aren't counted, often outweigh it.", "Where the asymmetry is near 1, Vzz's sign and axis say little.", "The remaining notes are on the crystal's structure and ground state.", "The crystal's relaxation began in space group C2 with 16 atoms in the primitive cell, and ended within 0.03 Å of the higher symmetry of space group I222."]}, "run_times": {"this_property": ["r²SCAN single point with electric field gradients (16 atoms, 128 k-points): 23 s on 16 vCPUs (Intel Xeon).", "r²SCAN single point (16 atoms, 128 k-points): 20 s on 16 vCPUs (Intel Xeon).", "Together these used 11 vCPU-minutes."]}}